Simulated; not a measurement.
{"formula": "RbCON4H", "space_group": "P-1", "property": "elastic stiffness", "method": {"name": "r²SCAN, from the stresses under strains of about 1% with the atoms relaxed, at 0 K", "program": "dft", "known_error": "In our tests of r²SCAN on semiconductors and insulators without moments, the bulk modulus was typically 6% from the measured one (167 crystals), and the shear modulus 4%, mostly too high (57)."}, "notes": ["The constants are the independent ones, in Voigt's notation, with x along a and y in the plane of a and b.", "The first three moduli are a polycrystal's, as Hill's means of Reuss's and Voigt's bounds, and they give the sound speeds and the Debye temperature. The hydrostatic bulk modulus is a single crystal's, in the limit of zero pressure. The minimum conductivity is Cahill's estimate of what vibrations alone would carry in the same solid fully disordered, at high temperature, and isn't the crystal's.", "Cahill's estimate counts every atom, as if the stiff vibrations within a molecule carried heat like the rest, so it may be far too high.", "An elastically stable crystal can still have unstable vibrations.", "The remaining notes are on the crystal's structure and ground state.", "The gap in r²SCAN is typically 20 to 30% too narrow, by our tests."], "caution": "Some of these results are doubtful; see the notes after them.", "structure": {"cell": {"a": 4.915, "b": 7.229, "c": 7.417, "alpha": 64.48, "beta": 72.08, "gamma": 89.65}, "sites": [["Rb", "2i", 0.1151, 0.4226, 0.2714], ["C", "2i", 0.3817, 0.9154, 0.7825], ["O", "2i", 0.3362, 0.7252, 0.8359], ["N", "2i", 0.1853, 0.0505, 0.7544], ["N", "2i", 0.3093, 0.2421, 0.6971], ["N", "2i", 0.37, 0.9677, 0.2603], ["N", "2i", 0.4257, 0.7722, 0.3104], ["H", "2i", -0.0289, 0.0243, 0.7644]], "relaxed_in": "r²SCAN", "starting_structure": "a measured one from the Crystallography Open Database"}, "values": {"bulk_modulus_GPa": 18.4, "shear_modulus_GPa": 7.7, "young_modulus_GPa": 20.3, "poisson_ratio": 0.32, "elastically_stable": true, "elastic_constants_GPa": {"C11": 94.8, "C12": 18.0, "C13": 9.4, "C22": 36.0, "C23": 9.8, "C33": 13.7, "C44": 3.3, "C55": 3.8, "C66": 13.5, "C14": -1.4, "C15": -1.9, "C16": 1.9, "C24": -5.7, "C25": -1.0, "C26": 2.6, "C34": 0.5, "C35": -1.3, "C36": -0.3, "C45": -0.5, "C46": -0.1, "C56": -1.9}, "density_g_per_cm3": 2.53, "hydrostatic_bulk_modulus_GPa": 12.6, "bulk_modulus_bounds_GPa": [12.6, 24.3], "shear_modulus_bounds_GPa": [4.2, 11.3], "universal_anisotropy_index": 9.5, "bulk_over_shear_modulus": 2.39, "young_moduli_along_x_y_z_GPa": [83.6, 16.6, 8.9], "linear_compressibilities_along_x_y_z_per_TPa": [2.61, 12.1, 64.9], "longitudinal_sound_speed_km_per_s": 3.37, "transverse_sound_speed_km_per_s": 1.75, "mean_sound_speed_km_per_s": 1.96, "debye_temperature_K": 242, "minimum_lattice_thermal_conductivity_W_per_m_K": 0.66}, "ground_state": {"method": "r²SCAN", "program": "dft", "energy_above_hull_meV_per_atom": 208, "magnetic_order": "none"}, "notes_on_the_results": {"notes": ["The crystal is so anisotropic that its polycrystal's moduli are only a rough guide."]}, "run_times": {"this_property": ["r²SCAN relaxation in a fixed cell for the elastic constants, 13 runs (16 atoms, 80 k-points): from 13 s (6 steps) to 19 s (9 steps) on 16 vCPUs (AMD EPYC), summing to 3.6 min."]}}